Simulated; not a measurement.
{"material": "amorphous Al₈₄Nb₁₆ oxide", "nominal_atomic_percent": {"Al": 31.58, "Nb": 6.02, "O": 62.41}, "how_its_cells_were_made": "The learned potential PET-MAD-S 1.6 cooled 6 melts of about 101 atoms (starting temperature 3200 to 3600 K) at 70 to 78 K/ps, with its pressure corrected to DFT's, to 45% of their starting temperature, and then to 300 K in a few ps. VASP, in r²SCAN+rVV10 without spin, then relaxed each glass's atoms and volume at 0 K. Springs kept the hot anions from pairing. So fast a quench leaves more disorder than a real glass has, and the composition may really crystallise or unmix.", "cell": "Number 5 of 6. One cell's values scatter about the glass's.", "atoms_in_the_cell": {"Al": 32, "Nb": 6, "O": 63}, "structure": {"method": "A learned potential's quench, last relaxed in r²SCAN+rVV10 by our DFT code.", "cubic_cell_side_angstrom": 10.365, "positions_angstrom": {"Al": [[1.79, 8.36, 7.69], [8.18, 9.5, 5.8], [1.37, 9.49, 1.88], [8.79, 2.69, 9.21], [0.44, 4.56, 0.71], [4.71, 2.95, 2.72], [4.36, 5.42, 4.85], [2.51, 1.94, 1.02], [9.75, 8.15, 4.07], [7.37, 1.99, 1.45], [1.09, 5.45, 3.73], [8.87, 6.63, 2.04], [9.52, 9.79, 8.64], [5.68, 6.73, 6.86], [3.36, 5.79, 2.09], [6.41, 10.15, 10.09], [6.72, 7.62, 3.68], [8.82, 9.39, 1.39], [0.05, 1.54, 0.36], [5.19, 3.01, 10.01], [1.91, 0.88, 8.16], [0.92, 7.61, 10.36], [7.13, 4.44, 3.54], [3.36, 0.61, 3.62], [0.88, 10.0, 5.58], [5.02, 9.15, 5.47], [4.12, 6.21, 9.31], [4.39, 9.05, 8.55], [4.2, 8.17, 1.33], [8.84, 7.13, 7.06], [2.58, 7.95, 4.26], [6.24, 10.17, 3.06]], "Nb": [[3.83, 3.69, 7.45], [7.56, 4.12, 6.27], [7.36, 5.88, 9.84], [2.06, 2.74, 5.08], [6.08, 1.33, 7.14], [0.38, 5.22, 8.05]], "O": [[8.8, 2.41, 0.63], [0.35, 6.96, 7.22], [7.73, 2.87, 7.85], [10.07, 6.47, 3.53], [3.73, 9.38, 4.31], [6.65, 9.36, 4.64], [2.4, 2.21, 7.02], [0.78, 3.88, 4.5], [4.9, 0.56, 5.99], [2.51, 6.14, 4.61], [5.06, 1.1, 3.15], [7.61, 0.38, 2.15], [0.56, 8.72, 9.04], [2.94, 9.86, 8.02], [9.67, 9.8, 4.88], [2.28, 8.44, 0.79], [5.9, 10.29, 8.43], [1.79, 1.3, 9.87], [9.2, 5.17, 1.12], [8.27, 3.61, 4.66], [1.67, 5.23, 2.04], [5.69, 3.21, 6.71], [10.31, 0.08, 1.39], [3.17, 7.49, 8.57], [6.62, 4.13, 10.1], [9.96, 7.89, 1.11], [4.19, 6.43, 0.66], [8.54, 8.88, 7.47], [4.93, 9.1, 10.3], [1.1, 8.72, 3.46], [3.44, 7.41, 2.77], [7.38, 7.05, 0.8], [4.08, 4.46, 9.21], [3.54, 3.81, 5.43], [8.52, 7.68, 5.34], [10.14, 3.83, 9.34], [9.64, 1.13, 9.11], [5.71, 8.62, 2.4], [8.39, 8.36, 2.86], [5.37, 7.14, 4.93], [2.02, 4.61, 7.53], [5.14, 8.4, 7.04], [2.59, 0.42, 2.02], [8.84, 6.33, 8.77], [8.11, 9.61, 10.12], [1.07, 5.9, 9.89], [5.83, 6.58, 8.81], [0.56, 0.12, 7.24], [6.23, 1.52, 0.18], [4.38, 4.74, 3.07], [7.31, 6.0, 6.8], [7.41, 6.08, 3.09], [1.0, 2.87, 1.2], [1.86, 8.53, 5.89], [9.44, 4.62, 6.81], [4.41, 5.54, 6.78], [6.52, 3.18, 2.47], [1.85, 0.83, 4.73], [3.09, 2.46, 3.45], [4.05, 2.82, 1.03], [7.62, 0.74, 6.33], [4.54, 2.18, 8.55], [6.08, 4.67, 4.92]]}}, "density": {"method": "The volume that VASP's r²SCAN+rVV10 gave after the learned potential's quench.", "known_error": "It was 4% from the measured density (root mean square) in 45 oxide glasses and dense films.", "g_per_cm3": 3.62}, "thermal_conductivity": {"method": "Calculated by the harmonic theory of Allen and Feldman, in r²SCAN+rVV10 without spin, by our plane-wave PAW DFT code. That relaxed the cell's atoms again at its volume, to 0.003 eV/Å, and found its force constants by perturbation theory, at 500 eV and Γ. They were interpolated to 4×4×4 wavevectors, with the long-ranged forces of the Born charges. A mode's diffusivity sums its couplings to the others by the heat flux, and we gave that sum's delta function a Gaussian's standard deviation of 1.5 meV, which is four spacings of the lower half of the modes. The modes have Bose–Einstein statistics, and the structure is frozen at every temperature. Anharmonicity, the long free paths of sound waves, any electrons' heat and a film's interfaces are left out.", "known_error": "It usually reads low, and it failed its check on films. For about 55 bulk oxide glasses at room temperature, it gave a median 0.8 of the measured value, and 0.65 to 1.1 for eight in ten. About a quarter of those were measured as diffusivities, which we multiplied by our own heat capacities. For 19 oxide and nitride films the median was 0.8 too, but that range was 0.5 to 1.6, and it predicted the changes between one laboratory's films no better than assuming none. In–Zn and In–Ga–Zn oxides read 0.45 to 0.75, and no oxide of Hf or Zr could be checked. Other temperatures are nearly unchecked, and the cold values can be much lower still, as Si₃N₄'s was at 100 K.", "at_300_k_w_per_m_k": 1.3, "along_x_y_and_z_at_300_k_w_per_m_k": [1.31, 1.29, 1.3], "by_temperature_w_per_m_k": {"100 K": 0.5, "150 K": 0.786, "200 K": 1.01, "250 K": 1.18, "300 K": 1.3, "400 K": 1.46, "500 K": 1.56, "600 K": 1.61}}, "dielectric_response": {"method": "Perturbation theory in r²SCAN+rVV10 by our DFT code, on a shifted 2×2×2 mesh, with the ions' part from the harmonic modes at Γ. One soft mode can dominate that part in a cell.", "known_error": "These weren't themselves checked against measurements. In 356 oxide cells both constants were a median 2% above those of a method in VASP, whose static constant erred by about 25% against measured oxides. That one was 1.6 to 1.8 times too high for five of nine films with much La or Zr, and only 0.4 to 0.6 of the four highest measured constants, those of Nb₂O₅, SrTa₂O₆, LaLuO₃ and a bismuth borate.", "electronic_dielectric_constant": 3.25, "static_dielectric_constant": 13.6, "mean_born_charges_e": {"Al": 2.92, "Nb": 5.07, "O": -1.97}}, "run_times": ["r²SCAN+rVV10 relaxation, perturbation theory with a field and Allen–Feldman sums in our DFT code (101 atoms): 391 s on 16 vCPUs (AMD EPYC)."]}